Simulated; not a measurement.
{"formula": "C9H15NOS", "space_group": "P-1", "property": "Bader charges", "method": {"name": "r²SCAN+rVV10, with Bader's analysis of the density", "program": "our DFT code", "known_error": "In our tests on over 100 crystals, our DFT code's and VASP's mean charges of an element differed by 0.01 e in the median, and by about 0.3 e at most, in perchlorates, where our DFT code's match a calculation with all the electrons."}, "notes": ["Sites are numbered by element in the order of the structure's list, and are given only where an element's atoms differ by 0.05 e or more.", "A Bader charge is not an oxidation state: in a salt it's usually smaller, and in an alloy it also counts how the atoms share the space.", "Our own script averages the atoms' charges, and gives any maximum of the density on a bond between two like atoms of a non-metal or metalloid to those atoms.", "The remaining notes are on the crystal's structure and ground state.", "In a crystal of molecules, the gap in r²SCAN+rVV10 was typically 35 to 45% narrower than by G₀W₀ in our tests."], "values": {"mean_charges_e": {"C": 0.1, "H": 0.07, "O": -1.19, "N": -1.09, "S": 0.23}, "charges_of_unlike_sites_e": {"C1": -0.29, "C2": 0.58, "C3": -0.25, "C4": -0.01, "C5": 0.0, "C6": 0.34, "C7": -0.04, "C8": 0.32, "C9": 0.29, "H1": 0.1, "H2": 0.02, "H3": 0.05, "H4": 0.03, "H5": 0.01, "H6": 0.6, "H7": 0.06, "H8": 0.02, "H9": 0.02, "H10": 0.01, "H11": 0.04, "H12": 0.09, "H13": 0.02, "H14": 0.02, "H15": 0.01}, "mean_basin_volumes_Å3": {"C": 9.5, "H": 6.1, "O": 15.4, "N": 9.8, "S": 25.5}}, "structure": {"cell": {"a": 5.919, "b": 7.33, "c": 11.446, "alpha": 95.9, "beta": 104, "gamma": 106.15}, "sites": [["C", "2i", 0.0282, 0.22, 0.4545], ["C", "2i", 0.0539, 0.8136, 0.9005], ["C", "2i", 0.0632, 0.7872, 0.77], ["C", "2i", 0.1851, 0.7419, 0.5932], ["C", "2i", 0.2358, 0.7331, 0.9807], ["C", "2i", 0.2454, 0.7756, 0.1149], ["C", "2i", 0.2381, 0.747, 0.7214], ["C", "2i", 0.3472, 0.6911, 0.3137], ["C", "2i", 0.3786, 0.3016, 0.8097], ["H", "2i", 0.1121, 0.2141, 0.5483], ["H", "2i", 0.0586, 0.7431, 0.123], ["H", "2i", 0.1038, 0.9689, 0.936], ["H", "2i", 0.1548, 0.6552, 0.3126], ["H", "2i", 0.1807, 0.5766, 0.9494], ["H", "2i", 0.2426, 0.4097, 0.1266], ["H", "2i", 0.2994, 0.7089, 0.5388], ["H", "2i", 0.2706, 0.1509, 0.7676], ["H", "2i", 0.3007, 0.397, 0.7573], ["H", "2i", 0.3386, 0.9306, 0.1523], ["H", "2i", 0.3634, 0.3286, 0.9025], ["H", "2i", 0.4028, 0.7259, 0.776], ["H", "2i", 0.4173, 0.7947, 0.9681], ["H", "2i", 0.4283, 0.5975, 0.3663], ["H", "2i", 0.4427, 0.8427, 0.3593], ["O", "2i", 0.1894, 0.2678, 0.0922], ["N", "2i", 0.3644, 0.6577, 0.1887], ["S", "2i", 0.1657, 0.1786, 0.3432]], "relaxed_in": "r²SCAN+rVV10", "starting_structure": "a measured one from the Crystallography Open Database"}, "ground_state": {"method": "r²SCAN+rVV10", "program": "our DFT code", "energy_above_hull_meV_per_atom": 153, "magnetic_order": "none"}, "notes_on_the_results": {"notes": ["The remaining notes are on the crystal's structure and ground state.", "Its volume ends 8% smaller than in the measured structure from which it began. The calculation leaves out thermal and zero-point expansion."]}, "run_times": {"this_property": ["Our DFT code, r²SCAN+rVV10 single point with Bader charges (54 atoms, 100 k-points): 26 s on 16 vCPUs (AMD EPYC)."]}}